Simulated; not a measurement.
{"formula": "CaCoGeO4", "space_group": "Pnma", "property": "refractive index and optical absorption", "method": {"name": "r²SCAN+U by independent particles, moved to HSE06's gap, without excitons, local fields, phonons or spin–orbit coupling", "program": "dft", "known_error": "We have no test on magnets, and in our tests on 54 other crystals with direct gaps over 1.2 eV, it missed the refractive index measured below the gap by 3% on average."}, "notes": ["In a magnet one shift for all transitions is crude, and those within an ion's own shell, which colour many such crystals, are missing.", "The onsets share the error of HSE06's gap. In our tests on 44 magnetic insulators of 3d metals, HSE06 missed the measured gap, mostly an edge of absorption, by 0.7 eV on average, and was usually too wide.", "The remaining notes are on the crystal's structure and ground state.", "In our tests on oxides, the gap in r²SCAN with a U missed measured ones by 0.5 eV on average, and was about as often too wide as too narrow.", "r²SCAN+U can choose the wrong magnetic order, or give one to a crystal that really has none."], "caution": "The crystal's structure or ground state is in some doubt; see the notes after the results.", "values": {"refractive_index_at_long_wavelengths": 1.79, "electronic_permittivity": 3.22, "refractive_index_at_589_nm": 1.82, "refractive_index_at_589_nm_by_polarisation": {"along a": 1.79, "along b": 1.82, "along c": 1.86}, "birefringence_at_long_wavelengths": 0.064, "birefringence_at_589_nm": 0.069, "abbe_number": 42, "onset_of_direct_absorption_at_1_per_μm_eV": 4.92, "onset_above_band_gap_eV": 0.92, "onset_of_direct_absorption_at_10_per_μm_eV": 5.69, "direct_absorption_at_589_nm_per_μm": 0, "efficiency_of_an_ideal_solar_cell_0.5_μm_thick_by_direct_absorption_percent": 0.0}, "structure": {"cell": {"a": 11.251, "b": 6.399, "c": 5.019}, "sites": [["Ca", "4c", 0.2267, 0.25, 0.4896], ["Co", "4a", 0, 0, 0], ["Ge", "4c", 0.42, 0.25, 0.9239], ["O", "4c", 0.0578, 0.25, 0.7504], ["O", "4c", 0.4202, 0.25, 0.2721], ["O", "8d", 0.1486, 0.5327, 0.2711]], "relaxed_in": "r²SCAN+U (U = 2.3 eV on Co)", "starting_structure": "a calculated one from the Materials Project"}, "ground_state": {"method": "r²SCAN+U", "program": "dft", "energy_above_hull_meV_per_atom": 0, "magnetic_order": "ferromagnetic", "kind_of_order_is_decided_in_this_method": false}, "notes_on_the_results": {"notes": ["Every transition is moved up by 1.05 eV, which makes the least direct gap 4.02 eV, as in HSE06. That is also its band gap, to within 0.02 eV.", "The transition across r²SCAN+U's least direct gap, at Γ, is forbidden or nearly so: its Kane energy 2|p|²/m is under 0.01 eV. The first transition at that point whose mean Kane energy is 1 eV or more lies 1.29 eV higher.", "Direct absorption that is under 1 per μm, but can still matter in a thick piece, begins at the least direct gap of 4.02 eV.", "Some polarisation reaches 1 per μm at 4.90 eV, and at 5.37 eV all of them do, a spread of 0.46 eV. By axis, it is first reached at 5.37 eV along a, 4.91 eV along b and 4.90 eV along c.", "Up to 11 eV, the mean ε₂, smoothed by 0.1 eV, has a peak of 3.0 at 7.4 eV.", "The remaining notes are on the crystal's structure and ground state.", "The magnetic order is undecided, since the lowest states are too close to rank with confidence.", "The gap depends on the order: in r²SCAN+U and on the same k-points, another state, with opposed spins and no net moment, has a gap that is 0.11 eV wider."]}, "run_times": {"this_property": ["HSE06 single point with band energies (28 atoms, 24 k-points, bands at 4 k-points, spin-polarised): 2.5 min on 16 vCPUs (AMD EPYC).", "r²SCAN+U single point with independent-particle optics (28 atoms, 120 k-points, 60-point k-mesh for the optics, 256 bands, k·p interpolation between the k-points, spin-polarised): 9.8 min on 4 vCPUs (Intel Xeon Platinum 8375C).", "r²SCAN+U single point with independent-particle optics (28 atoms, 120 k-points, 1 k-point for the optics, 83 empty bands, spin-polarised): 12 min on 4 vCPUs (Intel Xeon Platinum 8375C).", "Together these used 2.1 vCPU-hours."]}}